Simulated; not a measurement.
{"formula": "Sr4Ti3MoO12", "space_group": "C2/m", "property": "magnetic ordering temperature, exchange couplings and magnons", "method": {"name": "r²SCAN+U (U = 1.4 eV on Ti and 2.7 eV on Mo) fit to collinear orders' energies, with a classical Monte Carlo", "program": "The DFT code and UppASD 6.0.2", "known_error": "On oxides and fluorides with a U it was mostly too low, and came within a quarter of the measured ordering temperature for 7 of 9 in our first test but only 1 of 11 in a second, where it gave 0.1 to 2 times the measured one, and it was far too high for a ferromagnetic iodide."}, "notes": ["These values belong to the calculated collinear order, which may well not be the real one, and another order would have others.", "The couplings are from the energies of collinear orders, with the relaxed crystal held. 17 runs were made, in cells of up to 80 atoms. The k-meshes have 24 to 48 points.", "The model leaves out anisotropy, which can hold a collinear order against a small gain.", "The Curie–Weiss temperature is much rougher than an ordering temperature, and can have the wrong sign where couplings compete.", "A coupling's neighbours are the number of such pairs that an atom of its first site has, on average.", "With the same couplings, quantum spins S would have mean-field and Curie–Weiss temperatures (S + 1)/S times as large as these classical ones.", "With a U the couplings and magnons may still be too strong. Classical spins order too low, which can hide that in the temperature.", "The remaining notes are on the crystal's structure and ground state.", "The gap in r²SCAN+U may be too narrow, but a U on Mo or W can also open a gap in a crystal that is really a metal.", "r²SCAN+U can choose the wrong magnetic order, or give one to a crystal that really has none.", "With a U, an order of the d orbitals can distort a crystal far more than it really does."], "caution": "Some of these results are doubtful; see the notes after them.", "values": {"neel_temperature_K": null, "mean_field_temperature_K": null, "curie_weiss_temperature_K": -48, "model_keeps_the_order": false, "magnon_bandwidth_meV": null, "mean_spins_with_what_they_induce_μB": {"Mo": 2.0}, "chief_couplings": [{"pair": "Mo–Mo", "distance_Å": 7.85, "neighbours": 2, "spins": "opposed", "J_meV": -1.92}, {"pair": "Mo–Mo", "distance_Å": 7.85, "neighbours": 2, "spins": "parallel", "J_meV": -1.75}, {"pair": "Mo–Mo", "distance_Å": 7.92, "neighbours": 2, "spins": "opposed", "J_meV": -2.52}]}, "structure": {"cell": {"a": 7.919, "b": 11.104, "c": 6.819, "beta": 125.48}, "sites": [["Sr", "2a", 0, 0, 0], ["Sr", "2b", 0, 0.5, 0], ["Sr", "4f", 0.25, 0.25, 0.5], ["Ti", "2c", 0, 0, 0.5], ["Ti", "4e", 0.25, 0.25, 0], ["Mo", "2d", 0, 0.5, 0.5], ["O", "4g", 0, 0.2405, 0], ["O", "4i", 0.2317, 0, 0.4801], ["O", "8j", 0.1159, 0.3739, 0.7519], ["O", "8j", 0.1356, 0.1261, 0.7519]], "relaxed_in": "r²SCAN+U (U = 1.4 eV on Ti and 2.7 eV on Mo)", "starting_structure": "a calculated one from the Alexandria database"}, "ground_state": {"method": "r²SCAN+U", "program": "dft", "energy_above_hull_meV_per_atom": 7, "magnetic_order": "antiferromagnetic"}, "notes_on_the_results": {"notes": ["They are fitted to E = −Σ J e·e over pairs of unit vectors, so a positive J favours parallel spins. There are 7 couplings, out to 7.9 Å, which take in those of longer bonds. Of the couplings, 4 are too small to tell from none, and taken as none. The fit misses the energies by 0.16 meV per spin, where those energies span 9.0 meV per spin. So large a misfit could hide weak couplings that matter, so the results are rough.", "All of one atom's couplings add up to: Mo +5.37 meV. In such a sum each counts as positive where it favours this order. In the model, parallel spins lie 8.9 meV per spin above this order, with the structure held.", "Cooled in UppASD, the model ends in a spiral or canted state, 3.5 meV per spin below this order. That gain is 56.6% of the cooled state's energy. In that state the Mo–Mo pairs at 7.85 Å that are parallel in this order have a mean cosine of −1.00.", "In a classical Monte Carlo (UppASD) the cooled state orders at 34 K, against 48 K in mean field. Since that state isn't the collinear order that was calculated, neither of its temperatures is given as a value.", "The remaining notes are on the crystal's structure and ground state.", "The crystal's relaxation began in space group Im-3m with 20 atoms in the primitive cell, and didn't keep that symmetry."]}, "run_times": {"this_property": ["r²SCAN+U single point, 17 runs (spin-polarised): from 42 s (40 atoms, 48 k-points) to 2.3 min (80 atoms, 36 k-points) on 16 vCPUs (AMD EPYC), summing to 26 min.", "UppASD, classical Heisenberg Monte Carlo temperature scan with the model's ground state (2 spins and 6 couplings per cell, supercells of some thousands of spins): 44 s on 16 vCPUs (AMD EPYC).", "Together these used 7.2 vCPU-hours."]}}